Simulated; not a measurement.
{"formula": "GeAs4Se8", "space_group": "F-43m", "property": "infrared spectrum", "method": {"name": "r²SCAN+rVV10, from the harmonic vibrations at Γ and the Born charges, with the response to a field in r²SCAN", "program": "dft", "known_error": "In our tests of r²SCAN on 200 measured infrared and Raman lines of 41 crystals, half of the frequencies were within 1.6% and nine in ten within 7%, soft ones worst, but no intensity was compared with a measurement."}, "notes": ["By symmetry, the optical modes are 3A1 + 3E, seen in Raman spectra alone; 6T2, seen in both Raman and infrared spectra; and 3T1, seen in neither.", "Only a few kinds of bond are examined in naming a mode's motion, so it may also stretch others.", "The lines are at their harmonic, transverse frequencies. Stability away from Γ wasn't calculated. Intensities are areas, averaged over directions and for a mole of the formula as it's written. A relative one has the largest as 100, and is null where symmetry forbids the line. Only the main shares of the kinetic energy are given."], "caution": "The crystal's structure or ground state is in some doubt; see the notes after the results.", "values": {"infrared_active_lines": 6, "strongest_line_cm-1": 168, "its_intensity_km_per_mol": 1986, "total_intensity_km_per_mol": 5295, "highest_polar_longitudinal_frequency_cm-1": 272, "lines": [{"frequency_cm-1": 52, "symmetry": "T1", "relative_intensity": null, "raman_active": false, "kinetic_energy": "As 76%, Se 24%"}, {"frequency_cm-1": 81, "symmetry": "T2", "relative_intensity": 53, "raman_active": true, "kinetic_energy": "As 38%, Se 37%, Ge 25%"}, {"frequency_cm-1": 81, "symmetry": "T1", "relative_intensity": null, "raman_active": false, "kinetic_energy": "Se 95%"}, {"frequency_cm-1": 85, "symmetry": "E", "relative_intensity": null, "raman_active": true, "kinetic_energy": "As 98%"}, {"frequency_cm-1": 102, "symmetry": "T2", "relative_intensity": 20, "raman_active": true, "kinetic_energy": "Se 85%, As 15%"}, {"frequency_cm-1": 105, "symmetry": "E", "relative_intensity": null, "raman_active": true, "kinetic_energy": "Se 100%"}, {"frequency_cm-1": 141, "symmetry": "T1", "relative_intensity": null, "raman_active": false, "kinetic_energy": "Se 81%, As 19%"}, {"frequency_cm-1": 142, "symmetry": "E", "relative_intensity": null, "raman_active": true, "kinetic_energy": "Se 98%"}, {"frequency_cm-1": 147, "symmetry": "T2", "relative_intensity": 15, "raman_active": true, "kinetic_energy": "Se 73%, As 15%"}, {"frequency_cm-1": 163, "symmetry": "A1", "relative_intensity": null, "raman_active": true, "kinetic_energy": "Se 79%, As 21%"}, {"frequency_cm-1": 168, "symmetry": "T2", "relative_intensity": 100, "raman_active": true, "kinetic_energy": "Se 66%, As 34%"}, {"frequency_cm-1": 217, "symmetry": "A1", "relative_intensity": null, "raman_active": true, "kinetic_energy": "Se 100%"}, {"frequency_cm-1": 226, "symmetry": "A1", "relative_intensity": null, "raman_active": true, "kinetic_energy": "As 78%, Se 22%"}, {"frequency_cm-1": 240, "symmetry": "T2", "relative_intensity": 37, "raman_active": true, "kinetic_energy": "As 61%, Se 38%"}, {"frequency_cm-1": 262, "symmetry": "T2", "relative_intensity": 42, "raman_active": true, "kinetic_energy": "Ge 55%, Se 38%", "motion": "stretches Ge–Se"}]}, "structure": {"cell": {"a": 10.975}, "sites": [["Ge", "4a", 0, 0, 0], ["As", "16e", 0.3858, 0.3858, 0.3858], ["Se", "16e", 0.1243, 0.1243, 0.1243], ["Se", "16e", 0.6191, 0.6191, 0.6191]], "relaxed_in": "r²SCAN+rVV10", "starting_structure": "a calculated one from the Open Quantum Materials Database"}, "ground_state": {"method": "r²SCAN+rVV10", "program": "dft", "energy_above_hull_meV_per_atom": 47, "magnetic_order": "none"}, "notes_on_the_results": {"notes": ["The Born charges, as means over directions and each element's atoms, are 2.27 for Ge, 4.19 for As and −2.38 for Se. A line's dipole needn't follow from the mean Born charges, since their principal values run from 2.94 to 6.70 for As and from −3.66 to −1.00 for Se. A flat surface's strongest phonon polariton, at which the permittivity is −1, lies at 271 cm⁻¹, and most of its motion is that of lines of higher frequency than the one at 168 cm⁻¹.", "The remaining notes are on the crystal's structure and ground state.", "At its size, the gap in r²SCAN+rVV10 is typically 20 to 40% too narrow, by our tests, and can be under half the real one."]}, "run_times": {"this_property": ["r²SCAN+rVV10 finite-difference Γ-point phonons with their ground state (13 atoms, 4×4×4 k-mesh): 44 s on 16 vCPUs (AMD EPYC).", "r²SCAN DFPT permittivity and Born charges with their ground state (13 atoms, 4×4×4 k-mesh, 6×6×6 k-mesh for the density and further k-points of its own for the field's response): 45 s on 16 vCPUs (AMD EPYC).", "Together these used 24 vCPU-minutes."]}}